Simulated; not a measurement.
{"conductor": "Ta2Si (CuAl2 type)", "space_group": "I4/mcm (140)", "shape": "a free-standing wire along [110]", "atoms_in_the_bare_cut's_repeat": "Ta12Si6", "nominal_diameter_nm_at_r²SCAN's_lattice": 0.65, "series": ["The wires of Ta2Si (CuAl2 type) along [110]"], "about": "The ballistic conductance counts the channels that are open along the current, with the atoms at rest. It's the most that this perfect periodic structure could pass, with ideal contacts, and isn't a resistivity: a real line conducts far less once it's longer than a mean free path, and roughness can scatter its surface's states most.", "method": "Plane-wave PAW DFT in VASP, in r²SCAN, PBEsol and RPBE, at 450 eV, with the datasets Si and Ta_pv, about 11 Å of vacuum and no dipole correction. The structure is r²SCAN's, and in PBEsol and RPBE it's scaled evenly to that method's own bulk volume, without being relaxed again. The self-consistent run, which gives the work function, has a Gaussian smearing of 0.06 eV, and k-points that span 60 Å or more. In its fixed potential we took the bands and their slopes at 23 k-points in r²SCAN, on a mesh that is 4 times as fine near the Fermi level. Our own script then continued each level linearly across its cell of that mesh, found the chemical potential at 300 K, and averaged the number of open channels over the electrons' energies. The bulk's values are calculated likewise, along the same direction. The nominal diameter and cross-section are those of a cylinder that holds the conductor's atoms at the bulk's mean volume for an atom. The excess energy is at 0 K, over as much of the bulk crystal as its atoms make. 1 fΩ m² is 10⁻¹⁵ Ω m², and one quantum is 77.5 µS.", "structure_found_by": "Of the round cuts of about this diameter through the crystal, we took the one that breaks the fewest bonds for its girth and keeps near the formula, by a count of bonds and not by DFT. It keeps r²SCAN's bulk lattice along its axis, in the shortest repeat. PBEsol relaxed all its atoms, both as cut and from a shaken start with no symmetry. The shaken one ended no lower, to within 7 meV, so r²SCAN then relaxed the other. Longer repeats and other packings weren't searched, so it needn't be the lowest form, and a real wire might reconstruct or break up. r²SCAN's relaxation has 0.1 eV of smearing, and k-points that span 80 Å or more. With those it also tried a start with parallel moments and one with mixed signs. The cell is 0.508 eV lower with moments, so it was relaxed again with them, and the other methods start from those. Each method's final run also started from larger moments, whose state is taken, with no further relaxation, if it's over 3 meV lower. r²SCAN was also searched again with its final run's settings, from parallel and mixed moments, and the lowest settled state is taken if it's over 3 meV lower, in that method alone and with no further relaxation. Another magnetic order may be lower still.", "tests": "Our sums gave free electrons' exact conductance within 1% in one, two and three dimensions, but they can miscount at a node or a small gap, usually upwards, unless the mesh there is very fine. Several metals' bulk conductances are within about 1% of those that a second code, our DFT code, gave by another method, and CoSi's and CuAl2's within 3%. A finer mesh moved most tested bulks' by at most about 1%. In six wires, of Cu, Ru, Mo, NiAl, CoSi and NbAs, a cutoff of 600 eV, 5 Å more vacuum or denser k-points in the self-consistent run moved r²SCAN's conductance by at most 1.3%, its excess energy by 0.2% and its work function by 0.09 eV (2%). Two other settings matter more. ", "lab_check": "The conductance hasn't been checked against measurements. The work functions missed our check, on 24 clean faces of ten elements, in films of 1.5 nm or more, against Derry, Kern and Worth's recommended values (as arXiv:1902.07811 quotes them). On average r²SCAN's were 0.28 eV (5.9%) off, PBEsol's 0.20 eV (4.2%) and RPBE's 0.41 eV (8.7%), mostly too low, where our mark was 5%. Their changes between faces were 38 to 43% off, against a mark of 35%, though about 89% had the right sign.", "doubts": ["Some of these results are doubtful; see the notes after them."], "results": {"r²SCAN": {"ballistic_conductance_along": {"[110]": {"in_quanta_of_2e2_over_h": 0.23, "per_area_of_the_cross_section_per_fOhm_m2": 0.0539, "the_bulk's_per_fOhm_m2": 0.409, "over_the_bulk's": 0.132, "quanta_with_the_chemical_potential_shifted_by_eV": {"-0.2": 0.996, "-0.1": 0.893, "+0.1": 1.12, "+0.2": 2.76}, "conductivity_over_the_bulk's_if_all_states_had_one_lifetime": 0.0836}}, "gap_eV": 0.12, "density_of_states_at_the_chemical_potential_per_eV_and_atom_of_the_conductor": 0.0944, "the_bulk's_density_of_states": 0.48, "work_function_eV": 3.79, "excess_energy_eV_per_atom": 1.813, "excess_energy_per_nominal_surface_J_m2": 2.94, "moments_in_the_atoms'_spheres_muB": {"least": -0.24, "most": 0.24, "sum": 0.0}}, "PBEsol": {"lengths_scaled_by": 0.9956, "ballistic_conductance_along": {"[110]": {"in_quanta_of_2e2_over_h": 1.76, "per_area_of_the_cross_section_per_fOhm_m2": 0.415, "the_bulk's_per_fOhm_m2": 0.389, "over_the_bulk's": 1.06, "quanta_with_the_chemical_potential_shifted_by_eV": {"-0.2": 1.0, "-0.1": 1.07, "+0.1": 1.93, "+0.2": 1.93}, "percent_in_the_up_spin": 50, "conductivity_over_the_bulk's_if_all_states_had_one_lifetime": 1.01}}, "density_of_states_at_the_chemical_potential_per_eV_and_atom_of_the_conductor": 0.441, "the_bulk's_density_of_states": 0.499, "work_function_eV": 3.94, "excess_energy_eV_per_atom": 1.879, "excess_energy_per_nominal_surface_J_m2": 3.07, "moments_in_the_atoms'_spheres_muB": {"least": -0.17, "most": 0.17, "sum": 0.0}}, "RPBE": {"lengths_scaled_by": 1.009, "ballistic_conductance_along": {"[110]": {"in_quanta_of_2e2_over_h": 0.782, "per_area_of_the_cross_section_per_fOhm_m2": 0.18, "the_bulk's_per_fOhm_m2": 0.397, "over_the_bulk's": 0.453, "quanta_with_the_chemical_potential_shifted_by_eV": {"-0.2": 1.0, "-0.1": 0.982, "+0.1": 1.93, "+0.2": 2.56}, "percent_in_the_up_spin": 50, "conductivity_over_the_bulk's_if_all_states_had_one_lifetime": 0.32}}, "gap_eV": 0.05, "density_of_states_at_the_chemical_potential_per_eV_and_atom_of_the_conductor": 0.327, "the_bulk's_density_of_states": 0.529, "work_function_eV": 3.73, "excess_energy_eV_per_atom": 1.622, "excess_energy_per_nominal_surface_J_m2": 2.58, "moments_in_the_atoms'_spheres_muB": {"least": -0.22, "most": 0.22, "sum": 0.0}}, "PBEsol+SOC": {"no_result": "It's magnetic in PBEsol, and we added spin–orbit coupling only where there are no moments."}}, "agreement_on_the_conductance_per_area": {"[110]": {"range_across_methods_as_percent_of_their_mean": 167, "it_is": "above the bulk's in some methods, and below it in others"}}, "inside_the_wire": {"about": "In r²SCAN.", "a_bond_joins_atoms_of_the_ideal_cut_within_A": 3.16, "percent_of_the_bulk's_bonds_lost": 36, "mean_change_in_a_bond's_length_percent": -3.0, "widest_distance_across_between_nuclei_A": 4.8, "percent_of_atoms_that_lost_a_bond": 89}, "structure_in_r²SCAN": {"repeat_A": [[8.7257, 0.0, 0.0]], "currents'_directions": {"[110]": [1.0, 0.0, 0.0]}, "atoms_A": [["Si", 0.0, 4.025, 6.971], ["Si", 4.363, 4.025, 6.971], ["Ta", 6.544, 2.958, 6.128], ["Ta", 2.181, 2.958, 7.815], ["Si", 0.0, 1.622, 6.971], ["Si", 4.363, 1.622, 6.971], ["Ta", 6.544, 5.092, 7.815], ["Ta", 2.181, 5.092, 6.128], ["Ta", 0.8, 2.953, 4.883], ["Ta", 3.562, 2.953, 4.883], ["Ta", 7.925, 2.953, 9.06], ["Ta", 5.163, 2.953, 9.06], ["Ta", 5.163, 5.097, 4.883], ["Ta", 3.562, 5.097, 9.06], ["Ta", 7.925, 5.097, 4.883], ["Ta", 0.8, 5.097, 9.06], ["Si", 0.0, 6.428, 6.972], ["Si", 4.363, 6.428, 6.972]], "their_moments_muB": [0.0, 0.0, -0.02, 0.02, 0.0, 0.0, 0.02, -0.02, -0.24, -0.24, 0.24, 0.24, -0.24, 0.24, -0.24, 0.24, 0.0, 0.0]}, "notes_on_the_results": {"doubts": ["It has moments in r²SCAN, unlike the bulk in these runs. r²SCAN tends to overestimate a metal's moments, so they may be too large or spurious.", "In r²SCAN and RPBE it has a gap, so only thermal carriers conduct, and their number is very unsure, as these functionals usually underestimate gaps. The work function is then counted from within that gap."]}, "run_times": ["r²SCAN relaxation of a bulk crystal, in VASP, 2 runs (6 atoms): 117 to 229 s each on 16 vCPUs (AMD EPYC, Intel Xeon).", "r²SCAN bands of a bulk crystal, in VASP (6 atoms): 368 s on 32 vCPUs (Intel Xeon).", "PBEsol relaxation of a bulk crystal, in VASP, 2 runs (6 atoms): 30 to 175 s each on 16 vCPUs (Intel Xeon).", "PBEsol bands of a bulk crystal, in VASP (6 atoms): 208 s on 32 vCPUs (Intel Xeon).", "RPBE relaxation of a bulk crystal, in VASP, 2 runs (6 atoms): 35 to 297 s each on 16 vCPUs (AMD EPYC, Intel Xeon).", "RPBE bands of a bulk crystal, in VASP (6 atoms): 155 s on 32 vCPUs (AMD EPYC).", "PBEsol bands with spin–orbit coupling of a bulk crystal, in VASP (6 atoms): 788 s on 32 vCPUs (Intel Xeon).", "PBEsol relaxation of a wire, in VASP, 2 runs (18 atoms): 122 to 208 s each on 32 vCPUs (AMD EPYC).", "r²SCAN relaxation of a wire, in VASP, 2 runs (18 atoms): 356 to 688 s each on 32 vCPUs (AMD EPYC, Intel Xeon).", "r²SCAN single point of a wire, in VASP, 5 runs (18 atoms): 283 to 1,069 s each on 32 vCPUs (AMD EPYC).", "r²SCAN bands of a wire, in VASP (18 atoms): 1,095 s on 32 vCPUs (Intel Xeon).", "r²SCAN single point of a bulk crystal, in VASP (6 atoms): 476 s on 16 vCPUs (AMD EPYC).", "PBEsol bands of a wire, in VASP (18 atoms): 700 s on 32 vCPUs (AMD EPYC).", "PBEsol single point of a wire, in VASP (18 atoms): 110 s on 32 vCPUs (AMD EPYC).", "PBEsol single point of a bulk crystal, in VASP (6 atoms): 163 s on 16 vCPUs (Intel Xeon).", "RPBE bands of a wire, in VASP (18 atoms): 1,117 s on 32 vCPUs (AMD EPYC).", "RPBE single point of a wire, in VASP (18 atoms): 128 s on 32 vCPUs (AMD EPYC).", "RPBE single point of a bulk crystal, in VASP (6 atoms): 190 s on 16 vCPUs (AMD EPYC)."]}